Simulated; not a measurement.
{"formula": "YPd2Au5", "space_group": "Pbam", "property": "optical response and colour of a metal", "method": {"name": "r²SCAN", "program": "dft", "known_error": "In our tests on 21 metals, its reflectance near 633 nm missed the measured one by 4 percentage points in the median, but by 19 to 28 in copper, TiN and AuAl₂, and in an earlier test by 38 in VN."}, "notes": ["The spectrum is that of independent particles, without local fields or spin–orbit coupling. The free electrons' damping isn't calculated, but taken as 0.1 eV. The transitions between bands are smeared by 0.1 eV, and their lifetimes, which would smooth peaks and dips, are left out.", "A reflectance is a flat surface's at normal incidence, and the colour is that of its mirror reflection in daylight. They and ε are means over polarisations. The film is free-standing and has that mean ε, and the sunlight is AM1.5G. The sphere is far smaller than the wavelength, and a value for a range is a mean over photon energy.", "r²SCAN puts the filled d bands of Au too high, so any transitions from them begin too low, in a true metal by some tenths of an eV.", "The lowest plasmon is taken as the first energy at which ε₁ rises through zero with an ε₂ under 2, or under 5 if that zero is sharp."], "structure": {"cell": {"a": 5.851, "b": 11.697, "c": 4.162}, "sites": [["Y", "2a", 0, 0, 0], ["Pd", "4h", 0.2458, 0.376, 0.5], ["Au", "2c", 0, 0.5, 0], ["Au", "4g", -0.0013, 0.2495, 0], ["Au", "4h", 0.2446, 0.629, 0.5]], "relaxed_in": "r²SCAN", "starting_structure": "a calculated one from the Alexandria database"}, "values": {"unscreened_plasma_energy_of_free_electrons_eV": 4.15, "least_unscreened_plasma_energy_over_polarisations_eV": 3.51, "polarisation_of_plasmon_and_onset": "along c", "lowest_plasmon_eV": null, "interband_onset_eV": null, "reflectance_percent": {"450 nm": 49, "550 nm": 53, "633 nm": 57, "650 nm": 58}, "permittivity_at_633_nm": {"ε1": -4.3, "ε2": 16}, "interband_ε2": {"0.5 eV": 84, "0.75 eV": 51, "1 eV": 39, "1.25 eV": 29, "1.5 eV": 23, "2 eV": 16, "3 eV": 12, "5 eV": 6.5}, "plasmonic_quality_−ε1/ε2_at_633_nm": 0.27, "colour_CIELAB": {"L*": 78, "a*": 1, "b*": 5, "C*": 5}, "sunlight_absorbed_by_an_opaque_piece_percent": 39, "daylight_through_a_10_nm_film_percent": 28, "width_of_hyperbolic_range_eV": 0.0, "absorption_of_a_small_sphere_in_water_um2_per_um3": {"400 to 700 nm": 19, "700 to 1350 nm": 4.9}, "mean_interband_ε2_from_800_to_2500_nm": 42}, "ground_state": {"method": "r²SCAN", "program": "dft", "energy_above_hull_meV_per_atom": 15, "magnetic_order": "none"}, "notes_on_the_results": {"notes": ["The free electrons' plasma energy is 4.15 eV (4.3 along a, 3.5 along b and 4.6 along c). The plasmon is given for light polarised along c, where the crystal conducts best. That polarisation's ε₁ first rises through zero at 4.82 eV, but with an ε₂ of 6.5 that is too damped to count as a plasmon. That polarisation has no plasmon up to 24 eV.", "For light polarised along c, the ε₂ of the transitions between bands is already over 1 at 0.3 eV, the lowest energy that is looked at, so no onset is given.", "At 633 nm, depending on the polarisation, it reflects 62% along a, 52% along b and 56% along c, a contrast of 10 points.", "The absorption of a small sphere of it in water has no strong, clear peak between 0.5 and 5 eV, but rises to 69 μm² per μm³ by 5 eV. The sphere's plasmon needs ε₁ near −3.5 and a small ε₂.", "From 6.19 eV to 6.91 eV, ε₁ is negative for one polarisation and positive for another, and that is the widest of several such stretches. But to count as hyperbolic it has to be larger in size than ε₂ in both, and no such range is 0.05 eV wide. Within that stretch it comes nearest at 6.60 eV, where ε is 0.15 + 4.9i along a, 0.17 + 4.8i along b and −0.81 + 4.9i along c."]}, "run_times": {"this_property": ["r²SCAN single point with independent-particle optics (16 atoms, 216 k-points, 108-point k-mesh for the optics, 259 bands, k·p interpolation between the k-points): 5.0 min on 4 vCPUs (Intel Xeon)."]}}